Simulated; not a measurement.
{"formula": "Dy2Cu(SO4)2(TeO3)2", "space_group": "P-1", "property": "altermagnetism and spin splitting", "method": {"name": "r²SCAN+U (U = 3 eV on Cu)", "program": "our DFT code", "known_error": "Its classing of a given order agreed with a second analysis for all 137 antiferromagnets in our tests, so it is as sure as the calculated order and structure."}, "notes": ["The class leaves out the moments of the 4f electrons that are held in the core, and so holds only while those have no order of their own.", "The values leave out spin–orbit coupling.", "The remaining notes are on the crystal's structure and ground state.", "Dy is calculated as trivalent, with its 4f electrons held in the core, so their moment and levels are left out. Its PAW file is pslibrary's, regenerated with an added f projector that was set by agreement with VASP.", "VASP's runs for spin–orbit coupling didn't start from the ground state's filling of the orbitals, and with a U they may have ended in others.", "In our tests on ten oxides and oxychlorides of divalent Cu, the gap in r²SCAN with a U missed measured ones by 0.4 eV on average, and was from 1.0 too narrow to 0.4 too wide.", "The ground state's values with spin–orbit coupling are our DFT code's without it, plus the changes that VASP finds in r²SCAN+U, since our DFT code can't add it with our PAW files that hold 4f electrons in the core.", "r²SCAN+U can choose the wrong magnetic order, or give one to a crystal that really has none."], "structure": {"cell": {"a": 5.166, "b": 7.83, "c": 8.11, "alpha": 62.54, "beta": 74.03, "gamma": 85.27}, "sites": [["Dy", "2i", 0.0673, 0.2503, 0.5204], ["Cu", "1a", 0, 0, 0], ["Te", "2i", 0.4915, 0.7274, 0.1539], ["S", "2i", 0.2556, 0.7468, 0.7504], ["O", "2i", 0.1403, 0.7459, 0.9366], ["O", "2i", 0.1452, 0.5843, 0.74], ["O", "2i", 0.1767, 0.9214, 0.5927], ["O", "2i", 0.2517, 0.9274, 0.1579], ["O", "2i", 0.2531, 0.5593, 0.3893], ["O", "2i", 0.2724, 0.1873, 0.7549], ["O", "2i", 0.4488, 0.2606, 0.2865]], "relaxed_in": "r²SCAN+U (U = 3 eV on Cu)", "starting_structure": "a measured one from the Crystallography Open Database"}, "values": {"is_altermagnet_without_4f_moments": false, "largest_spin_moment_within_a_sphere_without_4f_moments_μB": 0.72}, "ground_state": {"method": "r²SCAN+U", "program": "our DFT code", "energy_above_hull_meV_per_atom": 0, "magnetic_order_without_4f_moments": "antiferromagnetic"}, "notes_on_the_results": {"notes": ["In the calculated order, spins are opposed in all of the Cu–Cu pairs at 5.17 Å. The real crystal's pattern can be another.", "It isn't an altermagnet, since a translation takes one spin's atoms to the other's, which makes the two spins' bands the same at every k-point. None of the orders that were searched is one."]}}